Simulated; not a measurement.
{"material": "amorphous La₀.₆Zn₀.₄O₁.₃ on GaN", "family": "amorphous insulators on GaN and silicon carbide", "design": {"channel": "GaN", "host": "La", "guest": "Zn", "share": 0.4, "nitrogen": 0}, "what": "one periodic stack of amorphous La₀.₆Zn₀.₄O₁.₃ and GaN(0001), with two interfaces", "formula": "Ga120La28Zn19H18N120O70", "method": "Quenched from the melt with the learned potential PET-MAD, and partly relaxed in r²SCAN with the channel's inner planes held. The barriers use this stack's line-up, HSE06 edges for the channel, and dielectric-dependent PBE0 edges for the vibrating glass. The channel is two mirrored halves, whose backs are capped with hydrogen and face each other across a gap.", "check_against_measurements": {"summary": "Barriers for holes were compared with 18 photoemission values from three groups, mostly of simple oxides on GaN. A change of insulator within one group's values was 0.63 eV off, against 1.03 eV for predicting no change, but among the metal oxides alone it was hardly better than predicting no change. Barriers for electrons failed the same check (1.6 eV off, no better than no change), and oxynitrides, the interface's own dipole and the other properties are unchecked.", "properties": {"barrier for holes": {"bar": "missed, with an error in a change of 0.63 eV, where 0.5 was allowed and predicting no change gives 1.03", "least_change_taken_as_resolved": "0.65 eV"}}, "failed": {"barrier for electrons": "an error in a change of 1.63 eV, against a bar of 0.50 and 1.60 for predicting no change"}}, "caveats": ["The hybrid's gaps of these glasses can miss those of real films by about 2 eV either way. Silica's is 9.9 eV against a measured 8.9 (Afanas'ev and Stesmans, 2000), and MgO's barriers on GaN are 2.3 eV for holes and 0.1 for electrons, against a measured 1.2 and 2.8 (Supardan and colleagues, 2019)."], "caution": "Some of these results are doubtful; see the notes after them.", "against_photoemission": "This very pair wasn't compared. In the check's La₂O₃ on GaN, the barrier for holes is 0.97 eV below one group's measured value. This design may miss by another amount.", "quench_ps": 13.8, "barriers_ev": {"electrons": 0.802, "holes": 0.588}, "r2scan_gap_at_one_k_point_ev": 2.151, "largest_force_left_ev_angstrom": 0.263, "structure_from_learned_potential": {"lattice_angstrom": [[9.567, 5.524, 0.0], [-9.567, 5.524, 0.0], [0.0, 0.0, 48.158]], "sites_fractional": [["Ga", 0.0027, 0.5013, 0.5842], ["Ga", 0.169, 0.8349, 0.5831], ["Ga", 0.9965, 0.0038, 0.584], ["Ga", 0.1685, 0.3319, 0.5841], ["Ga", 0.328, 0.6628, 0.5799], ["Ga", 0.3336, 0.1619, 0.5829], ["Ga", 0.4916, 0.494, 0.5831], ["Ga", 0.6648, 0.8239, 0.5834], ["Ga", 0.5077, 0.9968, 0.5839], ["Ga", 0.6667, 0.3461, 0.5826], ["Ga", 0.8328, 0.6614, 0.5751], ["Ga", 0.831, 0.1773, 0.5814], ["N", 0.1617, 0.6674, 0.5687], ["N", 0.3378, 0.9966, 0.57], ["N", 0.1655, 0.1636, 0.57], ["N", 0.3304, 0.496, 0.5685], ["N", 0.5018, 0.8283, 0.5692], ["N", 0.4959, 0.3323, 0.5691], ["N", 0.6636, 0.6592, 0.5689], ["N", 0.8267, 0.0011, 0.5707], ["N", 0.6623, 0.1736, 0.5696], ["N", 0.8401, 0.4992, 0.5676], ["N", 0.9988, 0.8353, 0.5703], ["N", 0.0047, 0.3371, 0.5697], ["Ga", 0.1651, 0.6665, 0.5285], ["Ga", 0.3346, 0.9998, 0.5292], ["Ga", 0.1669, 0.1669, 0.5292], ["Ga", 0.3326, 0.4986, 0.5284], ["Ga", 0.5004, 0.8333, 0.5287], ["Ga", 0.4993, 0.3331, 0.5287], ["Ga", 0.6642, 0.6656, 0.5278], ["Ga", 0.8324, 0.0002, 0.5293], ["Ga", 0.6653, 0.1673, 0.5289], ["Ga", 0.8345, 0.4978, 0.5273], ["Ga", 0.0022, 0.8358, 0.5283], ["Ga", 0.0017, 0.3345, 0.529], ["N", 0.0, 0.5, 0.5154], ["N", 0.1667, 0.8333, 0.5154], ["N", 0.0, 0.0, 0.5154], ["N", 0.1667, 0.3333, 0.5154], ["N", 0.3333, 0.6667, 0.5154], ["N", 0.3333, 0.1667, 0.5154], ["N", 0.5, 0.5, 0.5154], ["N", 0.6667, 0.8333, 0.5154], ["N", 0.5, 0.0, 0.5154], ["N", 0.6667, 0.3333, 0.5154], ["N", 0.8333, 0.6667, 0.5154], ["N", 0.8333, 0.1667, 0.5154], ["Ga", 0.0, 0.5, 0.4748], ["Ga", 0.1667, 0.8333, 0.4748], ["Ga", 0.0, 0.0, 0.4748], ["Ga", 0.1667, 0.3333, 0.4748], ["Ga", 0.3333, 0.6667, 0.4748], ["Ga", 0.3333, 0.1667, 0.4748], ["Ga", 0.5, 0.5, 0.4748], ["Ga", 0.6667, 0.8333, 0.4748], ["Ga", 0.5, 0.0, 0.4748], ["Ga", 0.6667, 0.3333, 0.4748], ["Ga", 0.8333, 0.6667, 0.4748], ["Ga", 0.8333, 0.1667, 0.4748], ["N", 0.1667, 0.6667, 0.4615], ["N", 0.3333, 1.0, 0.4615], ["N", 0.1667, 0.1667, 0.4615], ["N", 0.3333, 0.5, 0.4615], ["N", 0.5, 0.8333, 0.4615], ["N", 0.5, 0.3333, 0.4615], ["N", 0.6667, 0.6667, 0.4615], ["N", 0.8333, 1.0, 0.4615], ["N", 0.6667, 0.1667, 0.4615], ["N", 0.8333, 0.5, 0.4615], ["N", 0.0, 0.8333, 0.4615], ["N", 1.0, 0.3333, 0.4615], ["Ga", 0.1667, 0.6667, 0.4208], ["Ga", 0.3333, 1.0, 0.4208], ["Ga", 0.1667, 0.1667, 0.4208], ["Ga", 0.3333, 0.5, 0.4208], ["Ga", 0.5, 0.8333, 0.4208], ["Ga", 0.5, 0.3333, 0.4208], ["Ga", 0.6667, 0.6667, 0.4208], ["Ga", 0.8333, 1.0, 0.4208], ["Ga", 0.6667, 0.1667, 0.4208], ["Ga", 0.8333, 0.5, 0.4208], ["Ga", 0.0, 0.8333, 0.4208], ["Ga", 1.0, 0.3333, 0.4208], ["N", 0.0, 0.5, 0.4075], ["N", 0.1667, 0.8333, 0.4075], ["N", 0.0, 0.0, 0.4075], ["N", 0.1667, 0.3333, 0.4075], ["N", 0.3333, 0.6667, 0.4075], ["N", 0.3333, 0.1667, 0.4075], ["N", 0.5, 0.5, 0.4075], ["N", 0.6667, 0.8333, 0.4075], ["N", 0.5, 0.0, 0.4075], ["N", 0.6667, 0.3333, 0.4075], ["N", 0.8333, 0.6667, 0.4075], ["N", 0.8333, 0.1667, 0.4075], ["Ga", 0.0, 0.5, 0.3669], ["Ga", 0.1667, 0.8333, 0.3669], ["Ga", 0.0, 0.0, 0.3669], ["Ga", 0.1667, 0.3333, 0.3669], ["Ga", 0.3333, 0.6667, 0.3669], ["Ga", 0.3333, 0.1667, 0.3669], ["Ga", 0.5, 0.5, 0.3669], ["Ga", 0.6667, 0.8333, 0.3669], ["Ga", 0.5, 0.0, 0.3669], ["Ga", 0.6667, 0.3333, 0.3669], ["Ga", 0.8333, 0.6667, 0.3669], ["Ga", 0.8333, 0.1667, 0.3669], ["N", 0.1667, 0.6667, 0.3536], ["N", 0.3333, 1.0, 0.3536], ["N", 0.1667, 0.1667, 0.3536], ["N", 0.3333, 0.5, 0.3536], ["N", 0.5, 0.8333, 0.3536], ["N", 0.5, 0.3333, 0.3536], ["N", 0.6667, 0.6667, 0.3536], ["N", 0.8333, 1.0, 0.3536], ["N", 0.6667, 0.1667, 0.3536], ["N", 0.8333, 0.5, 0.3536], ["N", 0.0, 0.8333, 0.3536], ["N", 1.0, 0.3333, 0.3536], ["H", 0.3333, 1.0, 0.3324], ["H", 0.1667, 0.1667, 0.3324], ["H", 0.3333, 0.5, 0.3324], ["H", 0.5, 0.8333, 0.3324], ["H", 0.6667, 0.6667, 0.3324], ["H", 0.6667, 0.1667, 0.3324], ["H", 0.8333, 0.5, 0.3324], ["H", 0.0, 0.8333, 0.3324], ["H", 1.0, 0.3333, 0.3324], ["Ga", 0.0016, 0.5037, 0.008], ["Ga", 0.171, 0.839, 0.9977], ["Ga", 0.0058, 0.0024, 0.9986], ["Ga", 0.1611, 0.3283, 0.998], ["Ga", 0.3306, 0.6615, 0.9984], ["Ga", 0.3476, 0.1708, 0.0003], ["Ga", 0.4935, 0.4966, 0.9986], ["Ga", 0.6686, 0.836, 0.9972], ["Ga", 0.4985, 0.993, 0.0011], ["Ga", 0.674, 0.3358, 0.0008], ["Ga", 0.8376, 0.6681, 0.9975], ["Ga", 0.83, 0.1681, 0.0101], ["N", 0.1684, 0.6712, 0.0131], ["N", 0.3351, 0.9987, 0.0138], ["N", 0.1741, 0.1686, 0.0121], ["N", 0.3256, 0.4946, 0.0129], ["N", 0.4995, 0.8262, 0.0129], ["N", 0.5092, 0.3397, 0.0136], ["N", 0.6684, 0.6672, 0.0109], ["N", 0.8371, 0.0026, 0.013], ["N", 0.6613, 0.163, 0.0155], ["N", 0.8357, 0.5046, 0.0143], ["N", 0.0016, 0.8344, 0.012], ["N", 0.9994, 0.3352, 0.0151], ["Ga", 0.1701, 0.6705, 0.0544], ["Ga", 0.333, 0.9998, 0.0539], ["Ga", 0.1681, 0.167, 0.0531], ["Ga", 0.3327, 0.4995, 0.0533], ["Ga", 0.5003, 0.8318, 0.0534], ["Ga", 0.5005, 0.3346, 0.0539], ["Ga", 0.6667, 0.6663, 0.0524], ["Ga", 0.8335, 0.9966, 0.0545], ["Ga", 0.6631, 0.166, 0.0557], ["Ga", 0.8317, 0.5011, 0.055], ["Ga", 0.0004, 0.833, 0.053], ["Ga", 0.0027, 0.3344, 0.0562], ["N", 0.0, 0.5, 0.0672], ["N", 0.1667, 0.8333, 0.0672], ["N", 0.0, 0.0, 0.0672], ["N", 0.1667, 0.3333, 0.0672], ["N", 0.3333, 0.6667, 0.0672], ["N", 0.3333, 0.1667, 0.0672], ["N", 0.5, 0.5, 0.0672], ["N", 0.6667, 0.8333, 0.0672], ["N", 0.5, 0.0, 0.0672], ["N", 0.6667, 0.3333, 0.0672], ["N", 0.8333, 0.6667, 0.0672], ["N", 0.8333, 0.1667, 0.0672], ["Ga", 0.0, 0.5, 0.1079], ["Ga", 0.1667, 0.8333, 0.1079], ["Ga", 0.0, 0.0, 0.1079], ["Ga", 0.1667, 0.3333, 0.1079], ["Ga", 0.3333, 0.6667, 0.1079], ["Ga", 0.3333, 0.1667, 0.1079], ["Ga", 0.5, 0.5, 0.1079], ["Ga", 0.6667, 0.8333, 0.1079], ["Ga", 0.5, 0.0, 0.1079], ["Ga", 0.6667, 0.3333, 0.1079], ["Ga", 0.8333, 0.6667, 0.1079], ["Ga", 0.8333, 0.1667, 0.1079], ["N", 0.1667, 0.6667, 0.1212], ["N", 0.3333, 1.0, 0.1212], ["N", 0.1667, 0.1667, 0.1212], ["N", 0.3333, 0.5, 0.1212], ["N", 0.5, 0.8333, 0.1212], ["N", 0.5, 0.3333, 0.1212], ["N", 0.6667, 0.6667, 0.1212], ["N", 0.8333, 1.0, 0.1212], ["N", 0.6667, 0.1667, 0.1212], ["N", 0.8333, 0.5, 0.1212], ["N", 0.0, 0.8333, 0.1212], ["N", 1.0, 0.3333, 0.1212], ["Ga", 0.1667, 0.6667, 0.1618], ["Ga", 0.3333, 1.0, 0.1618], ["Ga", 0.1667, 0.1667, 0.1618], ["Ga", 0.3333, 0.5, 0.1618], ["Ga", 0.5, 0.8333, 0.1618], ["Ga", 0.5, 0.3333, 0.1618], ["Ga", 0.6667, 0.6667, 0.1618], ["Ga", 0.8333, 1.0, 0.1618], ["Ga", 0.6667, 0.1667, 0.1618], ["Ga", 0.8333, 0.5, 0.1618], ["Ga", 0.0, 0.8333, 0.1618], ["Ga", 1.0, 0.3333, 0.1618], ["N", 0.0, 0.5, 0.1751], ["N", 0.1667, 0.8333, 0.1751], ["N", 0.0, 0.0, 0.1751], ["N", 0.1667, 0.3333, 0.1751], ["N", 0.3333, 0.6667, 0.1751], ["N", 0.3333, 0.1667, 0.1751], ["N", 0.5, 0.5, 0.1751], ["N", 0.6667, 0.8333, 0.1751], ["N", 0.5, 0.0, 0.1751], ["N", 0.6667, 0.3333, 0.1751], ["N", 0.8333, 0.6667, 0.1751], ["N", 0.8333, 0.1667, 0.1751], ["Ga", 0.0, 0.5, 0.2157], ["Ga", 0.1667, 0.8333, 0.2157], ["Ga", 0.0, 0.0, 0.2157], ["Ga", 0.1667, 0.3333, 0.2157], ["Ga", 0.3333, 0.6667, 0.2157], ["Ga", 0.3333, 0.1667, 0.2157], ["Ga", 0.5, 0.5, 0.2157], ["Ga", 0.6667, 0.8333, 0.2157], ["Ga", 0.5, 0.0, 0.2157], ["Ga", 0.6667, 0.3333, 0.2157], ["Ga", 0.8333, 0.6667, 0.2157], ["Ga", 0.8333, 0.1667, 0.2157], ["N", 0.1667, 0.6667, 0.229], ["N", 0.3333, 1.0, 0.229], ["N", 0.1667, 0.1667, 0.229], ["N", 0.3333, 0.5, 0.229], ["N", 0.5, 0.8333, 0.229], ["N", 0.5, 0.3333, 0.229], ["N", 0.6667, 0.6667, 0.229], ["N", 0.8333, 1.0, 0.229], ["N", 0.6667, 0.1667, 0.229], ["N", 0.8333, 0.5, 0.229], ["N", 0.0, 0.8333, 0.229], ["N", 1.0, 0.3333, 0.229], ["H", 0.3333, 1.0, 0.2502], ["H", 0.1667, 0.1667, 0.2502], ["H", 0.3333, 0.5, 0.2502], ["H", 0.5, 0.8333, 0.2502], ["H", 0.6667, 0.6667, 0.2502], ["H", 0.6667, 0.1667, 0.2502], ["H", 0.8333, 0.5, 0.2502], ["H", 0.0, 0.8333, 0.2502], ["H", 1.0, 0.3333, 0.2502], ["O", 0.6518, 0.176, 0.9147], ["La", 0.0041, 0.8599, 0.6518], ["La", 0.4509, 0.5447, 0.8673], ["Zn", 0.1619, 0.6702, 0.6377], ["La", 0.3938, 0.0132, 0.6509], ["O", 0.2945, 0.6394, 0.6167], ["O", 0.4121, 0.2676, 0.7319], ["O", 0.5155, 0.9904, 0.9634], ["Zn", 0.2797, 0.4997, 0.8125], ["O", 0.0716, 0.6473, 0.9102], ["O", 0.8287, 0.2177, 0.6187], ["La", 0.3399, 0.4549, 0.7294], ["Zn", 0.1027, 0.705, 0.8121], ["O", 0.6426, 0.1035, 0.8547], ["Zn", 0.5409, 0.2586, 0.7058], ["La", 0.4524, 0.6919, 0.6489], ["La", 0.9278, 0.356, 0.7221], ["O", 0.542, 0.9773, 0.6212], ["O", 0.0153, 0.5826, 0.6934], ["Zn", 0.0169, 0.7532, 0.938], ["O", 0.166, 0.5203, 0.7385], ["O", 0.6701, 0.4905, 0.9075], ["O", 0.8578, 0.0348, 0.8957], ["O", 0.4626, 0.493, 0.9614], ["O", 0.2924, 0.1329, 0.792], ["La", 0.2231, 0.7269, 0.7141], ["O", 0.4763, 0.4993, 0.6219], ["O", 0.5976, 0.2437, 0.7938], ["O", 0.7913, 0.3819, 0.874], ["O", 0.2932, 0.766, 0.6684], ["O", 0.7283, 0.3202, 0.9659], ["Zn", 0.6227, 0.0104, 0.7079], ["O", 0.946, 0.653, 0.8469], ["La", 0.6879, 0.7446, 0.7025], ["O", 0.8049, 0.0863, 0.7236], ["O", 0.4668, 0.6338, 0.8229], ["O", 0.7847, 0.6351, 0.6671], ["O", 0.5471, 0.9634, 0.7819], ["Zn", 0.7885, 0.1635, 0.8826], ["Zn", 0.0519, 0.4626, 0.7751], ["La", 0.0155, 0.4679, 0.8589], ["O", 0.1969, 0.8868, 0.7406], ["Zn", 0.0157, 0.3357, 0.6368], ["La", 0.8693, 0.0985, 0.942], ["La", 0.7329, 0.1469, 0.8101], ["O", 0.9982, 0.5034, 0.6242], ["O", 0.1289, 0.5438, 0.8106], ["O", 0.9601, 0.3037, 0.9074], ["Zn", 0.0124, 0.8426, 0.7547], ["O", 0.0603, 0.9974, 0.8399], ["O", 0.2953, 0.6513, 0.9611], ["Zn", 0.8473, 0.8645, 0.8883], ["Zn", 0.8631, 0.0484, 0.7583], ["O", 0.9027, 0.4834, 0.7583], ["O", 0.7936, 0.9466, 0.794], ["La", 0.7774, 0.3835, 0.6546], ["O", 0.3442, 0.1564, 0.6205], ["O", 0.8465, 0.6457, 0.9593], ["O", 0.554, 0.4059, 0.8504], ["O", 0.6741, 0.7836, 0.6217], ["La", 0.1087, 0.191, 0.796], ["Zn", 0.5562, 0.1715, 0.9488], ["La", 0.2265, 0.4584, 0.9272], ["La", 0.4369, 0.0704, 0.7641], ["O", 0.7408, 0.3805, 0.7053], ["O", 0.6092, 0.8879, 0.6786], ["O", 0.4529, 0.6601, 0.9104], ["O", 0.1655, 0.8362, 0.6217], ["O", 0.7028, 0.4486, 0.6159], ["O", 0.2125, 0.4747, 0.8761], ["Zn", 0.8533, 0.585, 0.7062], ["La", 0.3351, 0.3056, 0.6519], ["O", 0.2529, 0.2733, 0.9063], ["O", 0.4575, 0.5402, 0.6834], ["O", 0.3027, 0.4091, 0.7782], ["O", 0.9518, 0.2514, 0.7741], ["O", 0.3967, 0.1804, 0.9633], ["Zn", 0.6669, 0.5893, 0.6344], ["La", 0.6356, 0.6459, 0.9355], ["O", 0.2661, 0.3317, 0.8332], ["O", 0.5192, 0.6976, 0.7366], ["O", 0.0904, 0.3009, 0.9626], ["O", 0.5255, 0.2548, 0.6654], ["La", 0.8457, 0.7864, 0.8218], ["O", 0.2076, 0.025, 0.6734], ["La", 0.7757, 0.0141, 0.6419], ["O", 0.991, 0.7572, 0.7905], ["La", 0.4915, 0.3784, 0.8039], ["O", 0.0048, 0.8802, 0.9082], ["O", 0.3267, 0.9932, 0.902], ["O", 0.6818, 0.6052, 0.7896], ["La", 0.2125, 0.0829, 0.9341], ["O", 0.9506, 0.2475, 0.8401], ["La", 0.3816, 0.8331, 0.9309], ["Zn", 0.9597, 0.1327, 0.6938], ["Zn", 0.7449, 0.535, 0.8678], ["O", 0.895, 0.9476, 0.6808], ["O", 0.6953, 0.8635, 0.9596], ["La", 0.1959, 0.0827, 0.7181], ["O", 0.9053, 0.2531, 0.672], ["O", 0.0065, 0.0155, 0.9607], ["O", 0.8436, 0.7078, 0.7328], ["O", 0.7266, 0.715, 0.8662], ["La", 0.5603, 0.764, 0.7822], ["La", 0.8342, 0.4333, 0.9236], ["La", 0.1312, 0.8277, 0.8757], ["O", 0.1868, 0.8596, 0.9595], ["La", 0.0978, 0.208, 0.8693], ["O", 0.4819, 0.0516, 0.7141], ["La", 0.5391, 0.2069, 0.8772], ["Zn", 0.8136, 0.5792, 0.7693], ["O", 0.168, 0.3241, 0.6229], ["Zn", 0.2121, 0.9966, 0.8188], ["O", 0.1505, 0.2617, 0.7037], ["O", 0.03, 0.0299, 0.7547], ["O", 0.9705, 0.996, 0.6218], ["O", 0.2482, 0.8618, 0.8326]]}, "structure_after_r2scan": {"lattice_angstrom": [[9.567, 5.524, 0.0], [-9.567, 5.524, 0.0], [0.0, 0.0, 48.158]], "sites_fractional": [["Ga", 0.0012, 0.5001, 0.584], ["Ga", 0.1651, 0.8347, 0.583], ["Ga", 0.993, 0.9981, 0.5839], ["Ga", 0.1666, 0.3304, 0.5846], ["Ga", 0.3258, 0.6611, 0.5801], ["Ga", 0.3325, 0.1621, 0.5834], ["Ga", 0.4941, 0.4984, 0.5835], ["Ga", 0.6625, 0.8241, 0.5825], ["Ga", 0.5025, 0.9937, 0.5841], ["Ga", 0.6676, 0.3393, 0.578], ["Ga", 0.8253, 0.6498, 0.5815], ["Ga", 0.8322, 0.1752, 0.5807], ["N", 0.1606, 0.6673, 0.5687], ["N", 0.3357, 0.9971, 0.5699], ["N", 0.1639, 0.1619, 0.5703], ["N", 0.3292, 0.4945, 0.5688], ["N", 0.4983, 0.8274, 0.569], ["N", 0.4977, 0.3339, 0.5695], ["N", 0.6637, 0.6602, 0.5688], ["N", 0.8262, 0.0, 0.57], ["N", 0.6604, 0.1667, 0.5689], ["N", 0.8386, 0.4942, 0.5668], ["N", 0.9919, 0.8277, 0.5708], ["N", 0.0051, 0.3369, 0.5693], ["Ga", 0.165, 0.6667, 0.5287], ["Ga", 0.334, 0.9995, 0.5294], ["Ga", 0.1662, 0.1665, 0.5296], ["Ga", 0.3325, 0.4985, 0.5288], ["Ga", 0.5001, 0.833, 0.5288], ["Ga", 0.4986, 0.3337, 0.5286], ["Ga", 0.6658, 0.6657, 0.5287], ["Ga", 0.8325, 0.9997, 0.5292], ["Ga", 0.6653, 0.1659, 0.5283], ["Ga", 0.8354, 0.5001, 0.5273], ["Ga", 0.999, 0.8327, 0.5295], ["Ga", 0.0021, 0.3351, 0.529], ["N", 0.0, 0.5, 0.5154], ["N", 0.1667, 0.8333, 0.5154], ["N", 0.0, 0.0, 0.5154], ["N", 0.1667, 0.3333, 0.5154], ["N", 0.3333, 0.6667, 0.5154], ["N", 0.3333, 0.1667, 0.5154], ["N", 0.5, 0.5, 0.5154], ["N", 0.6667, 0.8333, 0.5154], ["N", 0.5, 0.0, 0.5154], ["N", 0.6667, 0.3333, 0.5154], ["N", 0.8333, 0.6667, 0.5154], ["N", 0.8333, 0.1667, 0.5154], ["Ga", 0.0, 0.5, 0.4748], ["Ga", 0.1667, 0.8333, 0.4748], ["Ga", 0.0, 0.0, 0.4748], ["Ga", 0.1667, 0.3333, 0.4748], ["Ga", 0.3333, 0.6667, 0.4748], ["Ga", 0.3333, 0.1667, 0.4748], ["Ga", 0.5, 0.5, 0.4748], ["Ga", 0.6667, 0.8333, 0.4748], ["Ga", 0.5, 0.0, 0.4748], ["Ga", 0.6667, 0.3333, 0.4748], ["Ga", 0.8333, 0.6667, 0.4748], ["Ga", 0.8333, 0.1667, 0.4748], ["N", 0.1667, 0.6667, 0.4615], ["N", 0.3333, 1.0, 0.4615], ["N", 0.1667, 0.1667, 0.4615], ["N", 0.3333, 0.5, 0.4615], ["N", 0.5, 0.8333, 0.4615], ["N", 0.5, 0.3333, 0.4615], ["N", 0.6667, 0.6667, 0.4615], ["N", 0.8333, 1.0, 0.4615], ["N", 0.6667, 0.1667, 0.4615], ["N", 0.8333, 0.5, 0.4615], ["N", 0.0, 0.8333, 0.4615], ["N", 1.0, 0.3333, 0.4615], ["Ga", 0.1667, 0.6667, 0.4208], ["Ga", 0.3333, 1.0, 0.4208], ["Ga", 0.1667, 0.1667, 0.4208], ["Ga", 0.3333, 0.5, 0.4208], ["Ga", 0.5, 0.8333, 0.4208], ["Ga", 0.5, 0.3333, 0.4208], ["Ga", 0.6667, 0.6667, 0.4208], ["Ga", 0.8333, 1.0, 0.4208], ["Ga", 0.6667, 0.1667, 0.4208], ["Ga", 0.8333, 0.5, 0.4208], ["Ga", 0.0, 0.8333, 0.4208], ["Ga", 1.0, 0.3333, 0.4208], ["N", 0.0, 0.5, 0.4075], ["N", 0.1667, 0.8333, 0.4075], ["N", 0.0, 0.0, 0.4075], ["N", 0.1667, 0.3333, 0.4075], ["N", 0.3333, 0.6667, 0.4075], ["N", 0.3333, 0.1667, 0.4075], ["N", 0.5, 0.5, 0.4075], ["N", 0.6667, 0.8333, 0.4075], ["N", 0.5, 0.0, 0.4075], ["N", 0.6667, 0.3333, 0.4075], ["N", 0.8333, 0.6667, 0.4075], ["N", 0.8333, 0.1667, 0.4075], ["Ga", 0.0, 0.5, 0.3669], ["Ga", 0.1667, 0.8333, 0.3669], ["Ga", 0.0, 0.0, 0.3669], ["Ga", 0.1667, 0.3333, 0.3669], ["Ga", 0.3333, 0.6667, 0.3669], ["Ga", 0.3333, 0.1667, 0.3669], ["Ga", 0.5, 0.5, 0.3669], ["Ga", 0.6667, 0.8333, 0.3669], ["Ga", 0.5, 0.0, 0.3669], ["Ga", 0.6667, 0.3333, 0.3669], ["Ga", 0.8333, 0.6667, 0.3669], ["Ga", 0.8333, 0.1667, 0.3669], ["N", 0.1667, 0.6667, 0.3536], ["N", 0.3333, 1.0, 0.3536], ["N", 0.1667, 0.1667, 0.3536], ["N", 0.3333, 0.5, 0.3536], ["N", 0.5, 0.8333, 0.3536], ["N", 0.5, 0.3333, 0.3536], ["N", 0.6667, 0.6667, 0.3536], ["N", 0.8333, 1.0, 0.3536], ["N", 0.6667, 0.1667, 0.3536], ["N", 0.8333, 0.5, 0.3536], ["N", 0.0, 0.8333, 0.3536], ["N", 1.0, 0.3333, 0.3536], ["H", 0.3333, 1.0, 0.3324], ["H", 0.1667, 0.1667, 0.3324], ["H", 0.3333, 0.5, 0.3324], ["H", 0.5, 0.8333, 0.3324], ["H", 0.6667, 0.6667, 0.3324], ["H", 0.6667, 0.1667, 0.3324], ["H", 0.8333, 0.5, 0.3324], ["H", 0.0, 0.8333, 0.3324], ["H", 1.0, 0.3333, 0.3324], ["Ga", 0.0015, 0.5033, 0.007], ["Ga", 0.1703, 0.84, 0.9977], ["Ga", 0.0044, 0.0043, 0.998], ["Ga", 0.1626, 0.3294, 0.9985], ["Ga", 0.3304, 0.6625, 0.9982], ["Ga", 0.3501, 0.1723, 0.0002], ["Ga", 0.495, 0.4985, 0.9985], ["Ga", 0.6689, 0.8376, 0.9967], ["Ga", 0.4988, 0.9934, 0.001], ["Ga", 0.6761, 0.3357, 0.0008], ["Ga", 0.8385, 0.6693, 0.9973], ["Ga", 0.83, 0.17, 0.009], ["N", 0.1679, 0.6718, 0.0131], ["N", 0.3356, 0.9993, 0.0138], ["N", 0.1755, 0.169, 0.0121], ["N", 0.3272, 0.4963, 0.013], ["N", 0.4997, 0.8266, 0.0129], ["N", 0.5114, 0.3416, 0.0135], ["N", 0.6695, 0.6689, 0.0109], ["N", 0.8365, 0.004, 0.013], ["N", 0.6609, 0.1628, 0.0158], ["N", 0.8365, 0.5058, 0.0143], ["N", 0.0015, 0.8363, 0.012], ["N", 1.0, 0.3358, 0.0152], ["Ga", 0.1696, 0.6702, 0.0541], ["Ga", 0.3331, 0.9998, 0.0538], ["Ga", 0.1682, 0.1669, 0.0529], ["Ga", 0.3328, 0.4998, 0.0532], ["Ga", 0.5004, 0.8318, 0.0532], ["Ga", 0.501, 0.335, 0.0537], ["Ga", 0.667, 0.6667, 0.0521], ["Ga", 0.8335, 0.9972, 0.0541], ["Ga", 0.6633, 0.1658, 0.0556], ["Ga", 0.832, 0.5015, 0.0547], ["Ga", 0.0002, 0.8333, 0.0527], ["Ga", 0.0024, 0.3344, 0.0559], ["N", 0.0, 0.5, 0.0672], ["N", 0.1667, 0.8333, 0.0672], ["N", 0.0, 0.0, 0.0672], ["N", 0.1667, 0.3333, 0.0672], ["N", 0.3333, 0.6667, 0.0672], ["N", 0.3333, 0.1667, 0.0672], ["N", 0.5, 0.5, 0.0672], ["N", 0.6667, 0.8333, 0.0672], ["N", 0.5, 0.0, 0.0672], ["N", 0.6667, 0.3333, 0.0672], ["N", 0.8333, 0.6667, 0.0672], ["N", 0.8333, 0.1667, 0.0672], ["Ga", 0.0, 0.5, 0.1079], ["Ga", 0.1667, 0.8333, 0.1079], ["Ga", 0.0, 0.0, 0.1079], ["Ga", 0.1667, 0.3333, 0.1079], ["Ga", 0.3333, 0.6667, 0.1079], ["Ga", 0.3333, 0.1667, 0.1079], ["Ga", 0.5, 0.5, 0.1079], ["Ga", 0.6667, 0.8333, 0.1079], ["Ga", 0.5, 0.0, 0.1079], ["Ga", 0.6667, 0.3333, 0.1079], ["Ga", 0.8333, 0.6667, 0.1079], ["Ga", 0.8333, 0.1667, 0.1079], ["N", 0.1667, 0.6667, 0.1212], ["N", 0.3333, 1.0, 0.1212], ["N", 0.1667, 0.1667, 0.1212], ["N", 0.3333, 0.5, 0.1212], ["N", 0.5, 0.8333, 0.1212], ["N", 0.5, 0.3333, 0.1212], ["N", 0.6667, 0.6667, 0.1212], ["N", 0.8333, 1.0, 0.1212], ["N", 0.6667, 0.1667, 0.1212], ["N", 0.8333, 0.5, 0.1212], ["N", 0.0, 0.8333, 0.1212], ["N", 1.0, 0.3333, 0.1212], ["Ga", 0.1667, 0.6667, 0.1618], ["Ga", 0.3333, 1.0, 0.1618], ["Ga", 0.1667, 0.1667, 0.1618], ["Ga", 0.3333, 0.5, 0.1618], ["Ga", 0.5, 0.8333, 0.1618], ["Ga", 0.5, 0.3333, 0.1618], ["Ga", 0.6667, 0.6667, 0.1618], ["Ga", 0.8333, 1.0, 0.1618], ["Ga", 0.6667, 0.1667, 0.1618], ["Ga", 0.8333, 0.5, 0.1618], ["Ga", 0.0, 0.8333, 0.1618], ["Ga", 1.0, 0.3333, 0.1618], ["N", 0.0, 0.5, 0.1751], ["N", 0.1667, 0.8333, 0.1751], ["N", 0.0, 0.0, 0.1751], ["N", 0.1667, 0.3333, 0.1751], ["N", 0.3333, 0.6667, 0.1751], ["N", 0.3333, 0.1667, 0.1751], ["N", 0.5, 0.5, 0.1751], ["N", 0.6667, 0.8333, 0.1751], ["N", 0.5, 0.0, 0.1751], ["N", 0.6667, 0.3333, 0.1751], ["N", 0.8333, 0.6667, 0.1751], ["N", 0.8333, 0.1667, 0.1751], ["Ga", 0.0, 0.5, 0.2157], ["Ga", 0.1667, 0.8333, 0.2157], ["Ga", 0.0, 0.0, 0.2157], ["Ga", 0.1667, 0.3333, 0.2157], ["Ga", 0.3333, 0.6667, 0.2157], ["Ga", 0.3333, 0.1667, 0.2157], ["Ga", 0.5, 0.5, 0.2157], ["Ga", 0.6667, 0.8333, 0.2157], ["Ga", 0.5, 0.0, 0.2157], ["Ga", 0.6667, 0.3333, 0.2157], ["Ga", 0.8333, 0.6667, 0.2157], ["Ga", 0.8333, 0.1667, 0.2157], ["N", 0.1667, 0.6667, 0.229], ["N", 0.3333, 1.0, 0.229], ["N", 0.1667, 0.1667, 0.229], ["N", 0.3333, 0.5, 0.229], ["N", 0.5, 0.8333, 0.229], ["N", 0.5, 0.3333, 0.229], ["N", 0.6667, 0.6667, 0.229], ["N", 0.8333, 1.0, 0.229], ["N", 0.6667, 0.1667, 0.229], ["N", 0.8333, 0.5, 0.229], ["N", 0.0, 0.8333, 0.229], ["N", 1.0, 0.3333, 0.229], ["H", 0.3333, 1.0, 0.2502], ["H", 0.1667, 0.1667, 0.2502], ["H", 0.3333, 0.5, 0.2502], ["H", 0.5, 0.8333, 0.2502], ["H", 0.6667, 0.6667, 0.2502], ["H", 0.6667, 0.1667, 0.2502], ["H", 0.8333, 0.5, 0.2502], ["H", 0.0, 0.8333, 0.2502], ["H", 1.0, 0.3333, 0.2502], ["O", 0.6618, 0.1826, 0.9155], ["La", 0.0055, 0.8656, 0.6525], ["La", 0.4571, 0.5612, 0.8669], ["Zn", 0.1608, 0.6783, 0.6369], ["La", 0.4011, 0.0311, 0.6522], ["O", 0.2912, 0.6418, 0.6169], ["O", 0.4081, 0.2804, 0.73], ["O", 0.5188, 0.993, 0.9635], ["Zn", 0.2795, 0.5163, 0.813], ["O", 0.0717, 0.6544, 0.9089], ["O", 0.8312, 0.2174, 0.6174], ["La", 0.3431, 0.471, 0.7287], ["Zn", 0.09, 0.7094, 0.814], ["O", 0.6305, 0.1119, 0.8534], ["Zn", 0.5409, 0.2722, 0.7048], ["La", 0.4466, 0.7036, 0.6501], ["La", 0.9277, 0.358, 0.7218], ["O", 0.5335, 0.9817, 0.6215], ["O", 0.9996, 0.5972, 0.6923], ["Zn", 0.0185, 0.7589, 0.9371], ["O", 0.1621, 0.5328, 0.7375], ["O", 0.6708, 0.4894, 0.9075], ["O", 0.8593, 0.0506, 0.8947], ["O", 0.4657, 0.4968, 0.9614], ["O", 0.2897, 0.1443, 0.7916], ["La", 0.2106, 0.7385, 0.7137], ["O", 0.4766, 0.5038, 0.6219], ["O", 0.5985, 0.2593, 0.7915], ["O", 0.7979, 0.3851, 0.8748], ["O", 0.2864, 0.7751, 0.6686], ["O", 0.7427, 0.3164, 0.9671], ["Zn", 0.6207, 0.0222, 0.7078], ["O", 0.9433, 0.6609, 0.8474], ["La", 0.6959, 0.7586, 0.7031], ["O", 0.8034, 0.0962, 0.7234], ["O", 0.4633, 0.656, 0.8241], ["O", 0.7778, 0.6554, 0.6683], ["O", 0.5463, 0.9783, 0.78], ["Zn", 0.7952, 0.1776, 0.8775], ["Zn", 0.0531, 0.4838, 0.7742], ["La", 0.0253, 0.4848, 0.8606], ["O", 0.1934, 0.9033, 0.7406], ["Zn", 0.0099, 0.3416, 0.6372], ["La", 0.8692, 0.1153, 0.9404], ["La", 0.726, 0.158, 0.8094], ["O", 0.9971, 0.5071, 0.6238], ["O", 0.1216, 0.5518, 0.8108], ["O", 0.9753, 0.3226, 0.9106], ["Zn", 0.0165, 0.8681, 0.757], ["O", 0.0626, 0.0059, 0.8423], ["O", 0.2935, 0.6539, 0.9612], ["Zn", 0.8518, 0.8795, 0.8895], ["Zn", 0.8569, 0.0625, 0.759], ["O", 0.914, 0.5235, 0.7565], ["O", 0.7923, 0.9646, 0.795], ["La", 0.7919, 0.4398, 0.658], ["O", 0.3506, 0.1674, 0.6207], ["O", 0.8492, 0.6464, 0.9592], ["O", 0.5581, 0.4161, 0.8509], ["O", 0.6601, 0.7945, 0.6212], ["La", 0.1118, 0.2121, 0.7948], ["Zn", 0.5634, 0.175, 0.9491], ["La", 0.2298, 0.461, 0.9277], ["La", 0.4352, 0.0851, 0.7625], ["O", 0.7413, 0.3897, 0.7082], ["O", 0.6105, 0.8993, 0.6788], ["O", 0.4579, 0.6698, 0.9108], ["O", 0.1644, 0.8433, 0.6215], ["O", 0.7592, 0.5437, 0.6145], ["O", 0.2185, 0.4817, 0.8769], ["Zn", 0.8612, 0.5872, 0.7187], ["La", 0.3359, 0.3189, 0.6524], ["O", 0.2539, 0.2725, 0.9067], ["O", 0.4518, 0.5498, 0.6834], ["O", 0.3067, 0.4293, 0.7784], ["O", 0.9458, 0.2707, 0.7735], ["O", 0.4043, 0.1849, 0.9636], ["Zn", 0.6656, 0.623, 0.6353], ["La", 0.6387, 0.6499, 0.9351], ["O", 0.2653, 0.3452, 0.8325], ["O", 0.524, 0.7079, 0.7373], ["O", 0.0947, 0.3063, 0.9632], ["O", 0.541, 0.2831, 0.6643], ["La", 0.8431, 0.8065, 0.824], ["O", 0.2104, 0.0407, 0.6729], ["La", 0.7749, 0.0216, 0.6419], ["O", 0.9953, 0.7854, 0.793], ["La", 0.491, 0.3877, 0.8045], ["O", 0.0083, 0.8917, 0.9088], ["O", 0.3297, 0.0006, 0.903], ["O", 0.6814, 0.6208, 0.7932], ["La", 0.2134, 0.0871, 0.9352], ["O", 0.9401, 0.2535, 0.8439], ["La", 0.3848, 0.837, 0.9308], ["Zn", 0.9589, 0.1463, 0.6928], ["Zn", 0.7503, 0.5425, 0.8679], ["O", 0.9025, 0.9622, 0.6814], ["O", 0.6941, 0.863, 0.9593], ["La", 0.1892, 0.0974, 0.7173], ["O", 0.9024, 0.2688, 0.6727], ["O", 0.004, 0.0216, 0.9606], ["O", 0.8432, 0.7309, 0.7364], ["O", 0.728, 0.7258, 0.8684], ["La", 0.5595, 0.7768, 0.7827], ["La", 0.8404, 0.4399, 0.9243], ["La", 0.1351, 0.8441, 0.8754], ["O", 0.1856, 0.8625, 0.9598], ["La", 0.1036, 0.2171, 0.8696], ["O", 0.4769, 0.0619, 0.7117], ["La", 0.5416, 0.2191, 0.8795], ["Zn", 0.8189, 0.6052, 0.7734], ["O", 0.1618, 0.3244, 0.6233], ["Zn", 0.204, 0.001, 0.8174], ["O", 0.1488, 0.2786, 0.7029], ["O", 0.0282, 0.0517, 0.7552], ["O", 0.9618, 0.99, 0.6214], ["O", 0.2432, 0.8692, 0.8324]]}, "definitions": "The barrier for holes is the channel's valence edge less the insulator's, and that for electrons is the insulator's conduction edge less the channel's. By our own rule, the glass's valence edge passes over one filled level for every 20 anions, which in oxides usually puts it 0.2 to 0.7 eV under the highest, and with nitrogen can put it further. Its conduction edge passes over up to as many empty levels that are spread over fewer than ten atoms.", "notes_on_the_results": {"known_limit": "Against 12 measured cases on GaN and SiC, ten of this method's conduction edges were within about 0.8 eV, as often high as low. MgO's was about 3 eV too low, and that of an oxide of Al and Ti 1.5 eV too high. So a change in the barrier for electrons between insulators was no better than predicting none. "}, "run_times": ["r²SCAN and HSE06 on the channel's crystal (4 atoms): 11 s on 16 vCPUs (Intel Xeon).", "melt, quench and vibrations of the glass with PET-MAD, 6 runs (108 atoms): 960 to 1,277 s each on 4 vCPUs (Intel Xeon).", "r²SCAN relaxation of the glass in the DFT code, 6 runs (108 atoms): 142 to 634 s each on 16 vCPUs (AMD EPYC).", "levels of the glass in the DFT code, once with HSE06 and twice with dielectric-dependent PBE0, 6 runs (108 atoms): 348 to 656 s each on 16 vCPUs (AMD EPYC, Intel Xeon).", "melt and quench of the insulator on the channel with PET-MAD, 10 runs (285 atoms): 551 to 1,093 s each on 16 vCPUs (Intel Xeon).", "r²SCAN relaxation of the stack in the DFT code, 10 runs (375 atoms): 330 to 702 s each on 16 vCPUs (AMD EPYC, Intel Xeon)."]}